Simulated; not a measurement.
{"formula": "TmNiC2", "space_group": "Amm2", "property": "optical response and colour of a metal", "method": {"name": "r²SCAN", "program": "our DFT code", "known_error": "In our tests on 21 metals, its reflectance near 633 nm missed the measured one by 4 percentage points in the median, but by 19 to 28 in copper, TiN and AuAl₂, and in an earlier test by 38 in VN."}, "notes": ["The spectrum is that of independent particles, without local fields or spin–orbit coupling. The free electrons' damping isn't calculated, but taken as 0.1 eV. The transitions between bands are smeared by 0.1 eV, and their lifetimes, which would smooth peaks and dips, are left out.", "A reflectance is a flat surface's at normal incidence, and the colour is that of its mirror reflection in daylight. They and ε are means over polarisations. The film is free-standing and has that mean ε, and the sunlight is AM1.5G. The sphere is far smaller than the wavelength, and a value for a range is a mean over photon energy. The dip is the lowest clear local minimum from 390 to 750 nm, and its place is only rough.", "The 4f electrons of Tm are held in the core, so every transition from or to them is missing.", "The lowest plasmon is taken as the first energy at which ε₁ rises through zero with an ε₂ under 2, or under 5 if that zero is sharp. The strongest peak of energy loss can lie far higher. Over 8 eV ε₁ often grazes zero, so the plasmon can be many eV wide, and another zero could have counted. Its energy hasn't been tested against measurement.", "The remaining notes are on the crystal's structure and ground state.", "Tm is calculated as trivalent, with its 4f electrons held in the core, so their moment and levels are left out. Its PAW file is pslibrary's, regenerated with an added f projector that was set by agreement with VASP."], "structure": {"cell": {"a": 3.496, "b": 4.463, "c": 5.932}, "sites": [["Tm", "2a", 0, 0, 0], ["Ni", "2b", 0.5, 0, 0.3909], ["C", "4e", 0.5, 0.1535, 0.7005]], "relaxed_in": "r²SCAN", "starting_structure": "a calculated one from the Materials Project"}, "values": {"unscreened_plasma_energy_of_free_electrons_eV": 3.34, "least_unscreened_plasma_energy_over_polarisations_eV": 1.9, "polarisation_of_plasmon_and_onset": "along a", "lowest_plasmon_eV": 16.99, "interband_onset_eV": 0.47, "reflectance_percent": {"450 nm": 32, "550 nm": 41, "633 nm": 44, "650 nm": 45}, "permittivity_at_633_nm": {"ε1": 8.6, "ε2": 15}, "dip_in_reflectance": {"wavelength_nm": 420, "reflectance_percent": 31}, "interband_ε2": {"0.5 eV": 3.3, "0.75 eV": 5.7, "1 eV": 5.6, "1.25 eV": 6.5, "1.5 eV": 8.6, "2 eV": 15, "3 eV": 8.0, "5 eV": 5.6}, "colour_CIELAB": {"L*": 70, "a*": 1, "b*": 10, "C*": 10}, "sunlight_absorbed_by_an_opaque_piece_percent": 57, "daylight_through_a_10_nm_film_percent": 32, "width_of_hyperbolic_range_eV": 0.76, "absorption_of_a_small_sphere_in_water_um2_per_um3": {"400 to 700 nm": 16, "700 to 1350 nm": 7.4}, "mean_interband_ε2_from_800_to_2500_nm": 6.2}, "ground_state": {"method": "r²SCAN", "program": "our DFT code", "energy_above_hull_meV_per_atom": 0, "magnetic_order_without_4f_moments": "none"}, "notes_on_the_results": {"notes": ["The free electrons' plasma energy is 3.34 eV (4.8 along a, 2.6 along b and 1.9 along c). The plasmon is given for light polarised along a, where the crystal conducts best. That polarisation's ε₁ first rises through zero at 1.43 eV, but with an ε₂ of 5.8 that is too damped to count as a plasmon. The lowest zero that is sharp, or has little loss, is the plasmon at 16.99 eV.", "Up to 8 eV, the mean ε₂ of the transitions between bands has local peaks of 15 at 2.0 eV, 11 at 3.4 eV and 6.7 at 5.7 eV. For light polarised along a, the ε₂ of the transitions between bands first reaches 1 at 0.47 eV. A clear window, in which it stays under 1 just above the plasmon, is looked for only where the plasmon lies under 5 eV.", "At 633 nm, by axis, ε is −0.15 + 6.3i along a, 9.1 + 20i along b and 17 + 19i along c. Depending on the polarisation, it reflects 35% along a, 49% along b and 49% along c, a contrast of 14 points.", "Between 0.5 and 5 eV, a small sphere of it in water absorbs with its most prominent peak at 1.27 eV, where its cross-section for each volume is 11 μm² per μm³ and ε is −3.4 + 4.8i for the polarisation that absorbs most. By 5 eV that cross-section has risen further, to 51. The sphere's plasmon needs ε₁ near −3.5 and a small ε₂.", "From 0.45 eV to 1.21 eV the crystal is hyperbolic: ε₁ is negative for one polarisation and positive for another, and in both larger in size than ε₂. The loss matters least at 0.98 eV, where ε is −13 + 5.7i along a, 15 + 8.3i along b and 14 + 6.2i along c. Its lower end is set by the positive ε₁, and just beyond it ε is 6.0 + 6.5i along c. Its upper end is set by the negative ε₁, and just beyond it ε is −4.7 + 4.8i along a."]}, "run_times": {"this_property": ["Our DFT code, r²SCAN single point with independent-particle optics (4 atoms, 1,280 k-points, 26 empty bands): 5.5 min on 4 vCPUs (AMD EPYC)."]}}